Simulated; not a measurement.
{"series": "On fluorinated wurtzite ZnO(10-10), with 11.9 F per nm², one Zn atom takes one NMe₂ after another", "what_changes": "their number", "about": "These values are gathered from the members' own records, and the series may have further members that aren't given here. A pair of members is compared in the methods that have both. The methods disagree on it if two put it in opposite orders, each by more than any stated margin, and it's otherwise too close to tell if one is within that margin. Signs are counted likewise. A percentage is null where the mean size is within the margin. Agreement between methods doesn't show that they're right.", "quantities": [{"quantity": "the energy to take up the last ligand from its acid, in eV", "methods_and_checks": ["A model of a step in thermal atomic layer etching. Materials and reagents are varied systematically, so this pair needn't be a known or workable etch. Each value is the energy of its equation's right side less the left, so a large positive one is a very unfavourable step. What isn't in square brackets is a gas. Each gas is the one written molecule, though some would condense or form dimers, as those of Al and Ga do strongly. Plane-wave PAW DFT, with no zero-point terms. Learned potentials proposed the structures, r²SCAN+rVV10 converged them, and any other method is a single point on those. RPBE has no dispersion term, so can put a state that dispersion binds, as it does a large adsorbed molecule, far too high. This sort missed our check against the temperatures at which chlorosilanes and TiCl₄ begin to etch fluoride powders, which tests only an order. Over 17 cases, the energy of an atom's whole removal from one flat face in r²SCAN+rVV10 put 28 of 38 like pairs (74%) in the measured order, where the mark was 75% and chance gives 50%. Those cases rest on seven slabs, and no other ligand or sort of surface was tested. With two or more ligands on the atom, one search alone can miss a far lower form. "], "members": [{"member": "1", "note": "[surface] + HNMe₂ → [Zn with 1 NMe₂] + HF. With 1 NMe₂, 1 of the surface's own O has changed site. That state's energy includes this, on which the methods can differ much. NMe₂ is dimethylamide. The whole face can rebuild to a lower form.", "r²SCAN+rVV10": -0.06, "HSE06-D3(BJ)": 0.05, "rev-vdW-DF2": -0.01, "ωB97M-V": -0.11}, {"member": "2", "note": "[Zn with 1 NMe₂] + HNMe₂ → [Zn with 2 NMe₂] + HF. With 1 NMe₂, 1 of the surface's own O has changed site. That state's energy includes this, on which the methods can differ much. With 2 NMe₂, 1 of the surface's own O has changed site. That state's energy includes this, on which the methods can differ much. NMe₂ is dimethylamide. The whole face can rebuild to a lower form.", "r²SCAN+rVV10": 0.33, "HSE06-D3(BJ)": 0.04, "rev-vdW-DF2": 0.01, "RPBE": 0.13, "ωB97M-V": 0.26}]}, {"quantity": "the energy for the atom to leave with its ligands, in eV", "methods_and_checks": ["A model of a step in thermal atomic layer etching. Materials and reagents are varied systematically, so this pair needn't be a known or workable etch. Each value is the energy of its equation's right side less the left, so a large positive one is a very unfavourable step. What isn't in square brackets is a gas. Each gas is the one written molecule, though some would condense or form dimers, as those of Al and Ga do strongly. Plane-wave PAW DFT, with no zero-point terms. Learned potentials proposed the structures, r²SCAN+rVV10 converged them, and any other method is a single point on those. RPBE has no dispersion term, so can put a state that dispersion binds, as it does a large adsorbed molecule, far too high. This sort missed our check against the temperatures at which chlorosilanes and TiCl₄ begin to etch fluoride powders, which tests only an order. Over 17 cases, the energy of an atom's whole removal from one flat face in r²SCAN+rVV10 put 28 of 38 like pairs (74%) in the measured order, where the mark was 75% and chance gives 50%. Those cases rest on seven slabs, and no other ligand or sort of surface was tested. With two or more ligands on the atom, one search alone can miss a far lower form. "], "members": [{"member": "1", "note": "[Zn with 1 NMe₂] → [vacancy] + ZnF(NMe₂). With 1 NMe₂, 1 of the surface's own O has changed site. That state's energy includes this, on which the methods can differ much. Around the vacancy, 1 of the surface's own O has changed site. That state's energy includes this, on which the methods can differ much. The whole face can rebuild to a lower form.", "r²SCAN+rVV10": 3.39, "HSE06-D3(BJ)": 3.09, "rev-vdW-DF2": 2.75, "RPBE": 1.19, "ωB97M-V": 3.37}, {"member": "2", "note": "[Zn with 2 NMe₂] → [vacancy] + Zn(NMe₂)₂. With 2 NMe₂, 1 of the surface's own O has changed site. That state's energy includes this, on which the methods can differ much. Around the vacancy, 1 of the surface's own O has changed site. That state's energy includes this, on which the methods can differ much. The whole face can rebuild to a lower form.", "r²SCAN+rVV10": 3.73, "HSE06-D3(BJ)": 3.68, "rev-vdW-DF2": 3.36, "RPBE": 1.81, "ωB97M-V": 3.79}], "agreement": {"margin": 0.03, "all methods but RPBE": {"on_each_member's_sign": {"agree": 2, "disagree": 0}, "on_each_pair's_order": {"agree": 1, "disagree": 0}}, "all methods": {"on_each_member's_sign": {"agree": 2, "disagree": 0}, "on_each_pair's_order": {"agree": 1, "disagree": 0}}, "HSE06-D3(BJ) against r²SCAN+rVV10": {"on_each_member's_sign": {"agree": 2, "disagree": 0}, "on_each_pair's_order": {"agree": 1, "disagree": 0}, "mean_difference": -0.175, "mean_absolute_difference_as_percent_of_the_mean_size": 4.9, "mean_absolute_difference_in_changes_between_members_as_percent_of_their_mean_size": 73.5}, "rev-vdW-DF2 against r²SCAN+rVV10": {"on_each_member's_sign": {"agree": 2, "disagree": 0}, "on_each_pair's_order": {"agree": 1, "disagree": 0}, "mean_difference": -0.505, "mean_absolute_difference_as_percent_of_the_mean_size": 14.2, "mean_absolute_difference_in_changes_between_members_as_percent_of_their_mean_size": 79.4}, "ωB97M-V against r²SCAN+rVV10": {"on_each_member's_sign": {"agree": 2, "disagree": 0}, "on_each_pair's_order": {"agree": 1, "disagree": 0}, "mean_difference": 0.02, "mean_absolute_difference_as_percent_of_the_mean_size": 1.1, "mean_absolute_difference_in_changes_between_members_as_percent_of_their_mean_size": 23.5}, "RPBE against r²SCAN+rVV10": {"on_each_member's_sign": {"agree": 2, "disagree": 0}, "on_each_pair's_order": {"agree": 1, "disagree": 0}, "mean_difference": -2.06, "mean_absolute_difference_as_percent_of_the_mean_size": 57.9, "mean_absolute_difference_in_changes_between_members_as_percent_of_their_mean_size": 82.4}}}, {"quantity": "the energy of the whole removal from this site, in eV", "methods_and_checks": ["A model of a step in thermal atomic layer etching. Materials and reagents are varied systematically, so this pair needn't be a known or workable etch. Each value is the energy of its equation's right side less the left, so a large positive one is a very unfavourable step. What isn't in square brackets is a gas. Each gas is the one written molecule, though some would condense or form dimers, as those of Al and Ga do strongly. Plane-wave PAW DFT, with no zero-point terms. Learned potentials proposed the structures, r²SCAN+rVV10 converged them, and any other method is a single point on those. RPBE has no dispersion term, so can put a state that dispersion binds, as it does a large adsorbed molecule, far too high. This sort missed our check against the temperatures at which chlorosilanes and TiCl₄ begin to etch fluoride powders, which tests only an order. Over 17 cases, the energy of an atom's whole removal from one flat face in r²SCAN+rVV10 put 28 of 38 like pairs (74%) in the measured order, where the mark was 75% and chance gives 50%. Those cases rest on seven slabs, and no other ligand or sort of surface was tested. With two or more ligands on the atom, one search alone can miss a far lower form. "], "members": [{"member": "1", "note": "[surface] + HNMe₂ → [vacancy] + ZnF(NMe₂) + HF. Around the vacancy, 1 of the surface's own O has changed site. That state's energy includes this, on which the methods can differ much. The whole face can rebuild to a lower form.", "r²SCAN+rVV10": 3.33, "HSE06-D3(BJ)": 3.14, "rev-vdW-DF2": 2.73, "RPBE": 2.02, "ωB97M-V": 3.26}, {"member": "2", "note": "[surface] + 2 HNMe₂ → [vacancy] + Zn(NMe₂)₂ + 2 HF. Around the vacancy, 1 of the surface's own O has changed site. That state's energy includes this, on which the methods can differ much. The whole face can rebuild to a lower form.", "r²SCAN+rVV10": 4.0, "HSE06-D3(BJ)": 3.78, "rev-vdW-DF2": 3.36, "RPBE": 2.77, "ωB97M-V": 3.94}], "agreement": {"margin": 0.03, "all methods but RPBE": {"on_each_member's_sign": {"agree": 2, "disagree": 0}, "on_each_pair's_order": {"agree": 1, "disagree": 0}}, "all methods": {"on_each_member's_sign": {"agree": 2, "disagree": 0}, "on_each_pair's_order": {"agree": 1, "disagree": 0}}, "HSE06-D3(BJ) against r²SCAN+rVV10": {"on_each_member's_sign": {"agree": 2, "disagree": 0}, "on_each_pair's_order": {"agree": 1, "disagree": 0}, "mean_difference": -0.205, "mean_absolute_difference_as_percent_of_the_mean_size": 5.6, "mean_absolute_difference_in_changes_between_members_as_percent_of_their_mean_size": 4.5}, "rev-vdW-DF2 against r²SCAN+rVV10": {"on_each_member's_sign": {"agree": 2, "disagree": 0}, "on_each_pair's_order": {"agree": 1, "disagree": 0}, "mean_difference": -0.62, "mean_absolute_difference_as_percent_of_the_mean_size": 16.9, "mean_absolute_difference_in_changes_between_members_as_percent_of_their_mean_size": 6.0}, "ωB97M-V against r²SCAN+rVV10": {"on_each_member's_sign": {"agree": 2, "disagree": 0}, "on_each_pair's_order": {"agree": 1, "disagree": 0}, "mean_difference": -0.065, "mean_absolute_difference_as_percent_of_the_mean_size": 1.8, "mean_absolute_difference_in_changes_between_members_as_percent_of_their_mean_size": 1.5}, "RPBE against r²SCAN+rVV10": {"on_each_member's_sign": {"agree": 2, "disagree": 0}, "on_each_pair's_order": {"agree": 1, "disagree": 0}, "mean_difference": -1.27, "mean_absolute_difference_as_percent_of_the_mean_size": 34.7, "mean_absolute_difference_in_changes_between_members_as_percent_of_their_mean_size": 11.9}}}, {"quantity": "the energy to take up the last ligand from another reagent, in eV", "methods_and_checks": ["A model of a step in thermal atomic layer etching. Materials and reagents are varied systematically, so this pair needn't be a known or workable etch. Each value is the energy of its equation's right side less the left, so a large positive one is a very unfavourable step. What isn't in square brackets is a gas. Each gas is the one written molecule, though some would condense or form dimers, as those of Al and Ga do strongly. Plane-wave PAW DFT, with no zero-point terms. Learned potentials proposed the structures, r²SCAN+rVV10 converged them, and any other method is a single point on those. RPBE has no dispersion term, so can put a state that dispersion binds, as it does a large adsorbed molecule, far too high. This sort missed our check against the temperatures at which chlorosilanes and TiCl₄ begin to etch fluoride powders, which tests only an order. Over 17 cases, the energy of an atom's whole removal from one flat face in r²SCAN+rVV10 put 28 of 38 like pairs (74%) in the measured order, where the mark was 75% and chance gives 50%. Those cases rest on seven slabs, and no other ligand or sort of surface was tested. With two or more ligands on the atom, one search alone can miss a far lower form. "], "members": [{"member": "1", "note": "[surface] + Ga(NMe₂)₃ → [Zn with 1 NMe₂] + GaF(NMe₂)₂. With 1 NMe₂, 1 of the surface's own O has changed site. That state's energy includes this, on which the methods can differ much. The whole face can rebuild to a lower form.", "r²SCAN+rVV10": -0.8, "RPBE": -0.08, "ωB97M-V": -0.81}, {"member": "2", "note": "[Zn with 1 NMe₂] + Ga(NMe₂)₃ → [Zn with 2 NMe₂] + GaF(NMe₂)₂. With 1 NMe₂, 1 of the surface's own O has changed site. That state's energy includes this, on which the methods can differ much. With 2 NMe₂, 1 of the surface's own O has changed site. That state's energy includes this, on which the methods can differ much. The whole face can rebuild to a lower form.", "r²SCAN+rVV10": -0.41, "HSE06-D3(BJ)": -0.64, "rev-vdW-DF2": -0.68, "RPBE": -0.78, "ωB97M-V": -0.44}]}, {"quantity": "the energy of the whole removal from this site by that reagent, in eV", "methods_and_checks": ["A model of a step in thermal atomic layer etching. Materials and reagents are varied systematically, so this pair needn't be a known or workable etch. Each value is the energy of its equation's right side less the left, so a large positive one is a very unfavourable step. What isn't in square brackets is a gas. Each gas is the one written molecule, though some would condense or form dimers, as those of Al and Ga do strongly. Plane-wave PAW DFT, with no zero-point terms. Learned potentials proposed the structures, r²SCAN+rVV10 converged them, and any other method is a single point on those. RPBE has no dispersion term, so can put a state that dispersion binds, as it does a large adsorbed molecule, far too high. This sort missed our check against the temperatures at which chlorosilanes and TiCl₄ begin to etch fluoride powders, which tests only an order. Over 17 cases, the energy of an atom's whole removal from one flat face in r²SCAN+rVV10 put 28 of 38 like pairs (74%) in the measured order, where the mark was 75% and chance gives 50%. Those cases rest on seven slabs, and no other ligand or sort of surface was tested. With two or more ligands on the atom, one search alone can miss a far lower form. "], "members": [{"member": "1", "note": "[surface] + Ga(NMe₂)₃ → [vacancy] + ZnF(NMe₂) + GaF(NMe₂)₂. Around the vacancy, 1 of the surface's own O has changed site. That state's energy includes this, on which the methods can differ much. The whole face can rebuild to a lower form.", "r²SCAN+rVV10": 2.59, "HSE06-D3(BJ)": 2.46, "rev-vdW-DF2": 2.04, "RPBE": 1.11, "ωB97M-V": 2.57}, {"member": "2", "note": "[surface] + 2 Ga(NMe₂)₃ → [vacancy] + Zn(NMe₂)₂ + 2 GaF(NMe₂)₂. Around the vacancy, 1 of the surface's own O has changed site. That state's energy includes this, on which the methods can differ much. The whole face can rebuild to a lower form.", "r²SCAN+rVV10": 2.53, "HSE06-D3(BJ)": 2.41, "rev-vdW-DF2": 1.97, "RPBE": 0.94, "ωB97M-V": 2.54}], "agreement": {"margin": 0.03, "all methods but RPBE": {"on_each_member's_sign": {"agree": 2, "disagree": 0}, "on_each_pair's_order": {"agree": 0, "disagree": 0, "too_close_to_tell": 1}}, "all methods": {"on_each_member's_sign": {"agree": 2, "disagree": 0}, "on_each_pair's_order": {"agree": 0, "disagree": 0, "too_close_to_tell": 1}}, "HSE06-D3(BJ) against r²SCAN+rVV10": {"on_each_member's_sign": {"agree": 2, "disagree": 0}, "on_each_pair's_order": {"agree": 1, "disagree": 0}, "mean_difference": -0.125, "mean_absolute_difference_as_percent_of_the_mean_size": 4.9, "mean_absolute_difference_in_changes_between_members_as_percent_of_their_mean_size": 16.7}, "rev-vdW-DF2 against r²SCAN+rVV10": {"on_each_member's_sign": {"agree": 2, "disagree": 0}, "on_each_pair's_order": {"agree": 1, "disagree": 0}, "mean_difference": -0.555, "mean_absolute_difference_as_percent_of_the_mean_size": 21.7, "mean_absolute_difference_in_changes_between_members_as_percent_of_their_mean_size": 16.7}, "ωB97M-V against r²SCAN+rVV10": {"on_each_member's_sign": {"agree": 2, "disagree": 0}, "on_each_pair's_order": {"agree": 0, "disagree": 0, "too_close_to_tell": 1}, "mean_difference": -0.005, "mean_absolute_difference_as_percent_of_the_mean_size": 0.6, "mean_absolute_difference_in_changes_between_members_as_percent_of_their_mean_size": 50.0}, "RPBE against r²SCAN+rVV10": {"on_each_member's_sign": {"agree": 2, "disagree": 0}, "on_each_pair's_order": {"agree": 1, "disagree": 0}, "mean_difference": -1.53, "mean_absolute_difference_as_percent_of_the_mean_size": 60.0, "mean_absolute_difference_in_changes_between_members_as_percent_of_their_mean_size": 183.3}}}]}